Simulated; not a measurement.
{"formula": "Tl3Sc2InTe6", "space_group": "C2/m", "property": "relaxed structure and formation energy", "method": {"name": "r²SCAN+rVV10", "program": "our DFT code"}, "notes": ["A learned potential took the relaxation's first steps, and DFT finished it. No distortion of lower symmetry was looked for, except any that an order of spins or orbitals brings, so the crystal may be unstable against one.", "The values with spin–orbit coupling rest on a further run, with no atom moved. All the others leave it out. In our tests on six compounds, our DFT code and VASP differed by 0.01 eV per atom on average in the coupling's effect on the formation energy.", "The hull is built from a list of measured and predicted phases of these elements, in the same method. Most of those were relaxed by a learned potential and then loosely by DFT, which in a few left the potential's cell as it was.", "In our tests the cohesive energies of 22 transition metals missed by 0.4 eV per atom on average, and a compound carries its elements' errors in proportion.", "Without spin–orbit coupling, which lowers free atoms of Tl, Pb, Bi and Po, the cohesive energy is too high.", "The states at the Fermi level are averaged over about 0.1 eV.", "A label such as Tl1 counts that element's sites, in the structure's order.", "The formation energy is relative to hcp Tl, hcp Sc (ferromagnetic in r²SCAN+rVV10, unlike the real metal; the moments lower that metal by about 40 meV per Sc atom), fcc In and trigonal Te.", "Our list of phases has no other structure of this formula, so none was compared."], "structure": {"cell": {"a": 7.408, "b": 12.828, "c": 8.354, "beta": 107.15}, "sites": [["Tl", "2a", 0, 0, 0], ["Tl", "4g", 0, 0.3337, 0], ["Sc", "4h", 0, 0.1669, 0.5], ["In", "2d", 0, 0.5, 0.5], ["Te", "4i", 0.2309, 0, 0.7058], ["Te", "8j", 0.2374, 0.3313, 0.7061]], "relaxed_in": "r²SCAN+rVV10", "before_relaxation": {"source": "a calculated one from the Alexandria database", "space_group": "C2/m", "cell": {"a": 7.502, "b": 13.009, "c": 8.398, "beta": 107.27}, "sites": [["Tl", "2a", 0, 0, 0], ["Tl", "4g", 0, 0.3343, 0], ["Sc", "4h", 0, 0.1674, 0.5], ["In", "2d", 0, 0.5, 0.5], ["Te", "4i", 0.2275, 0, 0.7037], ["Te", "8j", 0.2387, 0.3299, 0.7053]]}}, "values": {"formation_energy_eV_per_atom": -0.833, "energy_above_hull_meV_per_atom": 44, "cohesive_energy_eV_per_atom": 3.6, "band_gap_eV": 0.0, "states_at_fermi_level_per_eV_per_atom": 0.16, "unenhanced_sommerfeld_coefficient_mJ_per_K2_per_mol_of_atoms": 0.37, "density_g_per_cm3": 6.93, "volume_Å3_per_atom": 31.61, "magnetic_order": "none", "formation_energy_with_spin_orbit_eV_per_atom": -0.798, "band_gap_with_spin_orbit_eV": 0.0, "states_at_fermi_level_with_spin_orbit_per_eV_per_atom": 0.18, "dimensions_of_bonding": 3, "is_polar": false, "nearest_neighbours_Å": {"Sc–Te": 2.95, "In–Te": 2.99, "Tl–Te": 3.38}, "neighbours": {"Tl1": "6 Te (2 at 3.38 and 4 at 3.42 Å) [TlTe₆ octahedron, angles 77 to 103°]", "Tl2": "6 Te (2 at 3.39 and 4 at 3.42 Å) [TlTe₆ octahedron, angles 77 to 103°]", "Sc": "6 Te at 2.95 Å [ScTe₆ octahedron]", "In": "6 Te at 2.99 Å [InTe₆ octahedron]", "Te1": "2 Sc at 2.95 Å, 1 In at 2.99 Å and 3 Tl (1 at 3.38 and 2 at 3.42 Å)", "Te2": "2 Sc at 2.95 Å, 1 In at 2.99 Å and 3 Tl (1 at 3.39 and 2 at 3.42 Å)"}, "lowest_mixture_of_other_formulas": [{"formula": "TlScTe2", "space_group": "R-3m", "share_of_atoms": 0.667, "formation_energy_eV_per_atom": -1.079, "structure_is_from": "the Materials Project"}, {"formula": "TlInTe2", "space_group": "I4/mcm", "share_of_atoms": 0.333, "formation_energy_eV_per_atom": -0.476, "structure_is_from": "the Materials Project"}], "energy_above_that_mixture_meV_per_atom": 44}, "notes_on_the_results": {"notes": ["Through its 6 Te, each Tl shares edges with 6 Tl, 4 Sc and 2 In, and corners with 4 Sc and 2 In. Through its 6 Te, Sc shares edges with 6 Tl, 3 Sc and 3 In, and corners with 6 Tl. Through its 6 Te, In shares edges with 6 Tl and 6 Sc, and corners with 6 Tl.", "No lower state came from starting with parallel spins.", "It has no gap, as the valence and conduction bands overlap, by at least 0.44 eV.", "With spin–orbit coupling it has no gap, as the valence and conduction bands overlap by at least 0.42 eV. Without it there is none, as they overlap by at least 0.44 eV. The two overlaps come from different k-points, so a change in them needn't all be the coupling's."], "on_the_method": {"known_error": "On compounds with a large volume per atom in our tests, it missed measured formation enthalpies by 0.06 eV per atom and volumes by 1.7% on average. Its competing phases and elements may have used any of our builds. Put on one zero, their energies agreed within 0.13 meV per atom in nine of ten, but about one magnetic run in fifty ended in another state."}}, "run_times": {"relaxation_and_ground_state": ["The learned potential PET-MAD, first guess at the structure, which DFT may not use (12 atoms): 12 s on 4 vCPUs (Intel Xeon).", "Our DFT code, r²SCAN+rVV10 single point (12 atoms, 3×3×3 k-mesh, spin-polarised): 26 s on 4 vCPUs (Intel Xeon).", "Our DFT code, r²SCAN+rVV10 single point, 3 runs (12 atoms, 100 k-points, light settings): from 8 s to 10 s (spin-polarised) on 16 vCPUs (Intel Xeon), summing to 27 s.", "Our DFT code, r²SCAN+rVV10 relaxation, 2 runs (12 atoms): 16 s (100 k-points, 6 steps) and 18 s (240 k-points, 3 steps) on 16 vCPUs (Intel Xeon).", "Our DFT code, r²SCAN+rVV10 single point with band energies, 3 runs (12 atoms, 135 k-points): from 10 s (bands at 51 k-points) to 24 s (bands at 196 k-points) on 16 vCPUs, summing to 52 s.", "Our DFT code, r²SCAN+rVV10 single point with density of states (12 atoms, 48 k-points, 384-point k-mesh for the density of states): 26 s on 16 vCPUs (Intel Xeon).", "Our DFT code, r²SCAN+rVV10+SOC single point with density of states (12 atoms, 48 k-points, 384-point k-mesh for the density of states): 47 s on 16 vCPUs (Intel Xeon).", "Our DFT code, r²SCAN+rVV10+SOC single point with band energies (12 atoms, 48 k-points, bands at 12 k-points): 16 s on 16 vCPUs (Intel Xeon).", "Together these used 56 vCPU-minutes."]}}